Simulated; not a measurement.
{"formula": "Er(OH)3", "space_group": "P6_3/m", "property": "elastic stiffness", "method": {"name": "r²SCAN, from the stresses under strains of about 1% with the atoms relaxed, at 0 K", "program": "our DFT code", "known_error": "In our tests of r²SCAN on semiconductors and insulators without moments, the bulk modulus was typically 6% from the measured one (167 crystals), and the shear modulus 4%, mostly too high (57)."}, "notes": ["The constants are the independent ones, in Voigt's notation, with x along a and y in the plane of a and b.", "The first three moduli are a polycrystal's, as Hill's means of Reuss's and Voigt's bounds, and they give the sound speeds and the Debye temperature. The hydrostatic bulk modulus is a single crystal's, in the limit of zero pressure. The minimum conductivity is Cahill's estimate of what vibrations alone would carry in the same solid fully disordered, at high temperature, and isn't the crystal's.", "An elastically stable crystal can still have unstable vibrations.", "With 4f held in the core, any softening from those electrons' order or their response to a strain is left out. In our tests on 19 such crystals of trivalent lanthanides, eight of them elements, the bulk modulus was typically 4% from the measured one.", "The remaining notes are on the crystal's structure and ground state.", "Er is calculated as trivalent, with its 4f electrons held in the core, so their moment and levels are left out. Its PAW file is pslibrary's, regenerated with an added f projector that was set by agreement with VASP.", "The gap in r²SCAN is usually too narrow, but the 4f levels that are left out, above all Pr's and Tb's, can really lie inside a wide gap, and make the real one narrower still."], "caution": "The crystal's structure or ground state is in some doubt; see the notes after the results.", "values": {"bulk_modulus_GPa": 88.7, "shear_modulus_GPa": 38.5, "young_modulus_GPa": 101, "poisson_ratio": 0.31, "elastically_stable": true, "elastic_constants_GPa": {"C11": 124, "C12": 51.3, "C13": 70.0, "C33": 197, "C44": 36.9}, "density_g_per_cm3": 6.24, "hydrostatic_bulk_modulus_GPa": 85.5, "bulk_modulus_bounds_GPa": [85.5, 92.0], "shear_modulus_bounds_GPa": [38.0, 39.0], "universal_anisotropy_index": 0.2, "bulk_over_shear_modulus": 2.3, "young_moduli_along_x_y_z_GPa": [92.1, 92.1, 141], "linear_compressibilities_along_x_y_z_per_TPa": [5.14, 5.14, 1.42], "longitudinal_sound_speed_km_per_s": 4.74, "transverse_sound_speed_km_per_s": 2.48, "mean_sound_speed_km_per_s": 2.78, "debye_temperature_K": 409, "minimum_lattice_thermal_conductivity_W_per_m_K": 1.3}, "measured": ["Measured: density 6.09 g/cm³ (single crystal, pycnometer)."], "structure": {"cell": {"a": 6.216, "c": 3.474}, "sites": [["Er", "2c", "1/3", "2/3", 0.25], ["O", "6h", 0.3968, 0.0848, 0.25], ["H", "6h", 0.277, 0.1397, 0.25]], "relaxed_in": "r²SCAN", "starting_structure": "a measured one from the Crystallography Open Database"}, "ground_state": {"method": "r²SCAN", "program": "our DFT code", "energy_above_hull_meV_per_atom": 0, "magnetic_order_without_4f_moments": "none"}, "notes_on_the_results": {"notes": ["The remaining notes are on the crystal's structure and ground state.", "Learned potentials relaxed some other structures of this formula and put them higher, and DFT didn't calculate them, so one may still be lower."]}, "run_times": {"this_property": ["Our DFT code, r²SCAN relaxation in a fixed cell for the elastic constants, 5 runs (14 atoms, 225 k-points): from 5 s (1 step) to 19 s (5 steps) on 16 vCPUs (AMD EPYC), summing to 57 s."]}}